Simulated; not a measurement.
{"formula": "Li3NbO4", "space_group": "C2/m", "property": "effective masses", "method": {"name": "r²SCAN without spin–orbit coupling or phonons, as the bare bands' conductivity masses, averaged over each edge's carriers at 300 K", "program": "The DFT code and BoltzTraP2 26.3.1", "known_error": "In our tests against HSE06 with spin–orbit coupling, r²SCAN's mean masses were 8% off for the electrons of 12 semiconductors and 13% off for the holes of nine, which were mostly too light."}, "notes": ["A carrier's mass is the harmonic mean over directions.", "The distance to the next band is the least at one k-point, among the states within 0.1 eV of the edge.", "Coordinates of k are in the reciprocal axes of the conventional cell.", "The remaining notes are on the crystal's structure and ground state.", "The gap in r²SCAN is typically 20 to 30% too narrow, by our tests."], "structure": {"cell": {"a": 9.81, "b": 3.047, "c": 5.094, "beta": 102.53}, "sites": [["Li", "2a", 0, 0, 0], ["Li", "4i", 0.2489, 0, 0.7881], ["Nb", "2d", 0, 0.5, 0.5], ["O", "4i", 0.1124, 0, 0.3901], ["O", "4i", 0.3801, 0, 0.145]], "relaxed_in": "r²SCAN", "starting_structure": "a calculated one from the Open Quantum Materials Database"}, "values": {"electron_mass_mₑ": 1.3, "electron_masses_by_direction_mₑ": {"along b": 0.57, "at 5° from a": 2.1, "at 5° from the normal to the ab plane": 25}, "electron_density_of_states_mass_mₑ": 2.6, "effective_density_of_conduction_states_at_300_K_per_cm3": 1.1e+20, "conduction_bottom_at": "zone-boundary point k = (1, 0, 0)", "distance_to_the_next_conduction_band_eV": 1.79, "hole_mass_mₑ": 2.0, "hole_masses_by_direction_mₑ": {"at 24° from [101]": 1.4, "along b": 1.5, "at 12° from [10−1]": 8.0}, "hole_density_of_states_mass_mₑ": 4.4, "effective_density_of_valence_states_at_300_K_per_cm3": 2.3e+20, "valence_top_at": "zone-boundary point k = (1, 0, −0.5)", "distance_to_the_next_valence_band_eV": 0.0}, "ground_state": {"method": "r²SCAN", "program": "dft", "energy_above_hull_meV_per_atom": 62, "magnetic_order": "none"}, "notes_on_the_results": {"notes": ["The remaining notes are on the crystal's structure and ground state.", "The crystal lies 62 meV per atom above another structure of this formula, a measured one (COD 2009724) in space group I-43m."]}, "run_times": {"this_property": ["r²SCAN single point with band energies, 5 runs (8 atoms, 128 k-points): from 7 s (bands at 256 k-points) to 10 s (bands at 205 k-points) on 4 vCPUs (AMD EPYC), summing to 41 s.", "BoltzTraP2, band interpolation and Boltzmann transport (8 atoms, 4 bands, 713 irreducible k-points): 12 s on 4 vCPUs (AMD EPYC).", "Together these used 3.5 vCPU-minutes."]}}